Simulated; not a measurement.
{"formula": "BiIn2Se4", "space_group": "P4/nnc", "property": "infrared spectrum", "method": {"name": "r²SCAN+rVV10, from the harmonic vibrations at Γ and the Born charges, with the response to a field in r²SCAN", "program": "dft", "known_error": "In our tests of r²SCAN on 200 measured infrared and Raman lines of 41 crystals, half of the frequencies were within 1.6% and nine in ten within 7%, soft ones worst, but no intensity was compared with a measurement."}, "notes": ["By symmetry, the optical modes are 4A1g + 4B1g + 5B2g + 12Eg, seen in Raman spectra alone; 5A2u + 11Eu, seen in infrared spectra alone; and 5A1u + 5A2g + 3B1u + 4B2u, seen in neither.", "Only a few kinds of bond are examined in naming a mode's motion, so it may also stretch others.", "The lines are at their harmonic, transverse frequencies. Stability away from Γ wasn't calculated. Intensities are areas, averaged over directions and for a mole of the formula as it's written. A relative one has the largest as 100, and is null where symmetry forbids the line. Brackets give the direction of the field that is absorbed. Only the main shares of the kinetic energy are given.", "The values leave out spin–orbit coupling.", "The remaining notes are on the crystal's structure and ground state.", "Without spin–orbit coupling, the gap in r²SCAN+rVV10 of a compound of Pb, Bi or Po can be far wider than the real one, as it is in PbTe and Bi₂Te₃.", "With spin–orbit coupling a gap in r²SCAN+rVV10 is usually too narrow, so it needn't be nearer the real one than the gap without."], "caution": "The crystal's structure or ground state is in some doubt; see the notes after the results.", "values": {"infrared_active_lines": 16, "strongest_line_cm-1": 103, "its_intensity_km_per_mol": 690, "total_intensity_km_per_mol": 1620, "highest_polar_longitudinal_frequency_cm-1": 245, "lines": [{"frequency_cm-1": 24, "symmetry": "Eg", "relative_intensity": null, "raman_active": true, "kinetic_energy": "Bi 38%, Se 36%, In 26%"}, {"frequency_cm-1": 34, "symmetry": "Eu (⊥ c)", "relative_intensity": 1, "raman_active": false, "kinetic_energy": "In 48%, Se 32%, Bi 19%"}, {"frequency_cm-1": 36, "symmetry": "Eu (⊥ c)", "relative_intensity": 0, "raman_active": false, "kinetic_energy": "Se 47%, In 38%"}, {"frequency_cm-1": 40, "symmetry": "A2g", "relative_intensity": null, "raman_active": false, "kinetic_energy": "Bi 98%"}, {"frequency_cm-1": 42, "symmetry": "Eg", "relative_intensity": null, "raman_active": true, "kinetic_energy": "In 51%, Se 27%, Bi 23%"}, {"frequency_cm-1": 48, "symmetry": "Eg", "relative_intensity": null, "raman_active": true, "kinetic_energy": "In 51%, Se 33%, Bi 16%"}, {"frequency_cm-1": 51, "symmetry": "A2u (∥ c)", "relative_intensity": 0, "raman_active": false, "kinetic_energy": "Bi 72%"}, {"frequency_cm-1": 52, "symmetry": "Eu (⊥ c)", "relative_intensity": 2, "raman_active": false, "kinetic_energy": "In 58%, Se 33%"}, {"frequency_cm-1": 53, "symmetry": "B2g", "relative_intensity": null, "raman_active": true, "kinetic_energy": "Se 50%, In 50%"}, {"frequency_cm-1": 55, "symmetry": "Eg", "relative_intensity": null, "raman_active": true, "kinetic_energy": "In 57%, Se 38%"}, {"frequency_cm-1": 57, "symmetry": "Eg", "relative_intensity": null, "raman_active": true, "kinetic_energy": "Se 42%, Bi 40%, In 19%"}, {"frequency_cm-1": 68, "symmetry": "Eu (⊥ c)", "relative_intensity": 0, "raman_active": false, "kinetic_energy": "Bi 45%, In 28%, Se 27%"}, {"frequency_cm-1": 74, "symmetry": "Eu (⊥ c)", "relative_intensity": 2, "raman_active": false, "kinetic_energy": "In 36%, Se 33%, Bi 31%"}, {"frequency_cm-1": 75, "symmetry": "Eg", "relative_intensity": null, "raman_active": true, "kinetic_energy": "In 44%, Se 38%, Bi 18%"}, {"frequency_cm-1": 79, "symmetry": "B2u", "relative_intensity": null, "raman_active": false, "kinetic_energy": "Se 58%, In 42%"}, {"frequency_cm-1": 81, "symmetry": "B1g", "relative_intensity": null, "raman_active": true, "kinetic_energy": "Se 57%, In 43%"}, {"frequency_cm-1": 90, "symmetry": "A1u", "relative_intensity": null, "raman_active": false, "kinetic_energy": "Se 55%, In 34%"}, {"frequency_cm-1": 92, "symmetry": "A2g", "relative_intensity": null, "raman_active": false, "kinetic_energy": "Se 58%, In 40%"}, {"frequency_cm-1": 103, "symmetry": "Eu (⊥ c)", "relative_intensity": 100, "raman_active": false, "kinetic_energy": "Se 70%, Bi 25%"}, {"frequency_cm-1": 105, "symmetry": "A1g", "relative_intensity": null, "raman_active": true, "kinetic_energy": "Bi 98%"}, {"frequency_cm-1": 107, "symmetry": "Eg", "relative_intensity": null, "raman_active": true, "kinetic_energy": "Se 68%, Bi 30%"}, {"frequency_cm-1": 108, "symmetry": "A1u", "relative_intensity": null, "raman_active": false, "kinetic_energy": "Bi 88%"}, {"frequency_cm-1": 112, "symmetry": "B2g", "relative_intensity": null, "raman_active": true, "kinetic_energy": "Se 72%, In 28%"}, {"frequency_cm-1": 114, "symmetry": "Eu (⊥ c)", "relative_intensity": 6, "raman_active": false, "kinetic_energy": "Se 72%, Bi 24%"}, {"frequency_cm-1": 116, "symmetry": "Eg", "relative_intensity": null, "raman_active": true, "kinetic_energy": "Se 73%, Bi 25%"}, {"frequency_cm-1": 117, "symmetry": "A2u (∥ c)", "relative_intensity": 0, "raman_active": false, "kinetic_energy": "Se 77%, In 23%"}, {"frequency_cm-1": 119, "symmetry": "B2u", "relative_intensity": null, "raman_active": false, "kinetic_energy": "Se 99%"}, {"frequency_cm-1": 121, "symmetry": "B1u", "relative_intensity": null, "raman_active": false, "kinetic_energy": "Se 100%"}, {"frequency_cm-1": 124, "symmetry": "A2g", "relative_intensity": null, "raman_active": false, "kinetic_energy": "Se 99%"}, {"frequency_cm-1": 127, "symmetry": "A1g", "relative_intensity": null, "raman_active": true, "kinetic_energy": "Se 100%"}, {"frequency_cm-1": 127, "symmetry": "B1g", "relative_intensity": null, "raman_active": true, "kinetic_energy": "Se 100%"}, {"frequency_cm-1": 133, "symmetry": "A1u", "relative_intensity": null, "raman_active": false, "kinetic_energy": "Se 100%"}, {"frequency_cm-1": 135, "symmetry": "B2g", "relative_intensity": null, "raman_active": true, "kinetic_energy": "Se 75%, In 25%"}, {"frequency_cm-1": 139, "symmetry": "A2u (∥ c)", "relative_intensity": 0, "raman_active": false, "kinetic_energy": "Se 81%, In 19%"}, {"frequency_cm-1": 154, "symmetry": "B1u", "relative_intensity": null, "raman_active": false, "kinetic_energy": "Se 100%", "motion": "stretches In–Se"}, {"frequency_cm-1": 162, "symmetry": "A1g", "relative_intensity": null, "raman_active": true, "kinetic_energy": "Se 99%"}, {"frequency_cm-1": 172, "symmetry": "Eu (⊥ c)", "relative_intensity": 0, "raman_active": false, "kinetic_energy": "Se 64%, In 36%", "motion": "stretches In–Se"}, {"frequency_cm-1": 173, "symmetry": "B2u", "relative_intensity": null, "raman_active": false, "kinetic_energy": "Se 87%", "motion": "stretches In–Se"}, {"frequency_cm-1": 174, "symmetry": "A2g", "relative_intensity": null, "raman_active": false, "kinetic_energy": "Se 93%", "motion": "stretches In–Se"}, {"frequency_cm-1": 176, "symmetry": "Eg", "relative_intensity": null, "raman_active": true, "kinetic_energy": "Se 66%, In 34%", "motion": "stretches In–Se"}, {"frequency_cm-1": 177, "symmetry": "A1u", "relative_intensity": null, "raman_active": false, "kinetic_energy": "Se 94%", "motion": "stretches In–Se"}, {"frequency_cm-1": 177, "symmetry": "B1g", "relative_intensity": null, "raman_active": true, "kinetic_energy": "Se 85%", "motion": "stretches In–Se"}, {"frequency_cm-1": 179, "symmetry": "Eu (⊥ c)", "relative_intensity": 0, "raman_active": false, "kinetic_energy": "Se 64%, In 36%", "motion": "stretches In–Se"}, {"frequency_cm-1": 180, "symmetry": "Eg", "relative_intensity": null, "raman_active": true, "kinetic_energy": "Se 66%, In 34%", "motion": "stretches In–Se"}, {"frequency_cm-1": 185, "symmetry": "A2u (∥ c)", "relative_intensity": 60, "raman_active": false, "kinetic_energy": "In 56%, Se 44%", "motion": "stretches In–Se"}, {"frequency_cm-1": 189, "symmetry": "A1g", "relative_intensity": null, "raman_active": true, "kinetic_energy": "Se 100%", "motion": "stretches In–Se"}, {"frequency_cm-1": 191, "symmetry": "B2g", "relative_intensity": null, "raman_active": true, "kinetic_energy": "In 50%, Se 50%", "motion": "stretches In–Se"}, {"frequency_cm-1": 192, "symmetry": "B1u", "relative_intensity": null, "raman_active": false, "kinetic_energy": "Se 100%", "motion": "stretches In–Se"}, {"frequency_cm-1": 199, "symmetry": "Eu (⊥ c)", "relative_intensity": 62, "raman_active": false, "kinetic_energy": "Se 59%, In 39%", "motion": "stretches In–Se"}, {"frequency_cm-1": 207, "symmetry": "Eu (⊥ c)", "relative_intensity": 0, "raman_active": false, "kinetic_energy": "Se 58%, In 40%", "motion": "stretches In–Se"}, {"frequency_cm-1": 207, "symmetry": "Eg", "relative_intensity": null, "raman_active": true, "kinetic_energy": "Se 59%, In 39%", "motion": "stretches In–Se"}, {"frequency_cm-1": 217, "symmetry": "Eg", "relative_intensity": null, "raman_active": true, "kinetic_energy": "Se 56%, In 42%", "motion": "stretches In–Se"}, {"frequency_cm-1": 221, "symmetry": "B1g", "relative_intensity": null, "raman_active": true, "kinetic_energy": "Se 58%, In 42%", "motion": "stretches In–Se"}, {"frequency_cm-1": 225, "symmetry": "B2u", "relative_intensity": null, "raman_active": false, "kinetic_energy": "Se 56%, In 44%", "motion": "stretches In–Se"}, {"frequency_cm-1": 233, "symmetry": "A2g", "relative_intensity": null, "raman_active": false, "kinetic_energy": "In 52%, Se 48%", "motion": "stretches In–Se"}, {"frequency_cm-1": 233, "symmetry": "A1u", "relative_intensity": null, "raman_active": false, "kinetic_energy": "In 53%, Se 46%", "motion": "stretches In–Se"}, {"frequency_cm-1": 244, "symmetry": "B2g", "relative_intensity": null, "raman_active": true, "kinetic_energy": "Se 53%, In 47%", "motion": "stretches In–Se"}, {"frequency_cm-1": 245, "symmetry": "A2u (∥ c)", "relative_intensity": 0, "raman_active": false, "kinetic_energy": "In 58%, Se 42%", "motion": "stretches In–Se"}]}, "structure": {"origin_choice": 2, "cell": {"a": 7.837, "c": 13.611}, "sites": [["Bi", "4e", 0.25, 0.25, 0.1322], ["In", "4c", 0.25, 0.75, 0.75], ["In", "4d", 0.25, 0.75, 0], ["Se", "16k", 0.064, 0.5789, 0.1257]], "relaxed_in": "r²SCAN+rVV10", "starting_structure": "a guess, made by putting other elements into another crystal's structure, and relaxing or resizing it with learned potentials"}, "ground_state": {"method": "r²SCAN+rVV10", "program": "dft", "energy_above_hull_meV_per_atom": 0, "magnetic_order": "none"}, "notes_on_the_results": {"notes": ["The Born charges, as means over directions and each element's atoms, are 3.29 for Bi, 2.92 for In and −2.28 for Se. A line's dipole needn't follow from the mean Born charges, since their principal values run from 0.42 to 4.73 for Bi, from 1.54 to 3.94 for In and from −3.62 to −1.31 for Se.", "The remaining notes are on the crystal's structure and ground state.", "The ground state's band edges weren't searched for again with spin–orbit coupling, so its gap with that may be too wide."]}, "run_times": {"this_property": ["r²SCAN+rVV10 finite-difference Γ-point phonons with their ground state (28 atoms, 16 k-points): 2.5 min on 16 vCPUs (AMD EPYC).", "r²SCAN DFPT permittivity and Born charges with their ground state (28 atoms, 16 k-points, further k-points of its own for the field's response): 43 s on 16 vCPUs (AMD EPYC).", "Together these used 52 vCPU-minutes."]}}